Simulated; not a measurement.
{"material": "amorphous SiO₂/largely crystalline HfO₂ with an oxide layer of 75% Mg and 25% Y", "family": "dipole layers between amorphous silica and largely crystalline hafnia", "design": {"dopant": "Mg", "codopant": "Y", "share": 25}, "added_cations_1e14_per_cm2": {"Mg": 5.44, "Y": 1.81}, "method": "Learned potentials made this structure. NEP89 quenched the two films, and PET-MAD relaxed them, and then, with every mass set to 25 u, melted the middle of the stack at 5000 K, held it at 3200 K for 4.5 ps, cooled it to 1400 K in 9 ps and then to 100 K, and relaxed it. r²SCAN at 500 eV (PAW, Γ point, dipole correction) then relaxed it for up to 12 steps, towards 0.12 eV/Å. Atoms tagged 0 stayed where the potentials put them, and those tagged 2 moved as one body. The undoped stacks' and crystalline oxides' values were calculated beforehand in the DFT code, with the same PAW files. A threshold shift is the vacuum step of a blank, which is the same stack with a layer of HfO₂, less this stack's.", "check_against_measurements": "This method missed its check: for six elements, differences between mean shifts were 0.32 V off, where 0.25 was allowed and predicting no change gives 0.44. That supports a large change's direction, and not its size. The other quantities are unchecked. Measured with Y alone, in other stacks: −0.14 V for 0.1 nm of its oxide, and −0.22 V for 0.7 nm (Zheng et al., IEEE Transactions on Electron Devices, 2022).", "limits": "There is no silicon channel, gate metal or fixed charge, and the layer was put at the interface by hand. The potentials have no explicit long-range electrostatics. PET-MAD's energies favour large dipoles more than r²SCAN's do, so it probably exaggerates differences between layers. The slab's free faces can set its gap. The melt's height is fixed by an assumed volume for each oxide, which the added thickness mostly repeats.", "note": "This is one small glass. Its step scatters from glass to glass by 0.6 to 1.2 V, depending on the layer, so only the mean of many is a prediction. A state's shares are as the DFT code divides it among the atoms, and another division would give other shares.", "zero_of_the_shifts": "The blank only adds HfO₂ to HfO₂, which should shift nothing, yet its vacuum step lies 0.26 ± 0.05 V from that of the stack with no layer, for an unknown cause. So the zero of these shifts is unsure by about that much, and those from the blank were mostly more negative than the measured ones.", "threshold_shift_of_all_cells_V": {"mean": -0.3, "standard_error": 0.068, "cells": 128, "mean_from_the_stack_with_no_layer": -0.035}, "r2SCAN": {"vacuum_step_hafnia_less_silica_eV": -1.446, "slab_gap_eV": 4.17, "highest_filled_state_shares": {"O": 0.95, "Si": 0.03, "Hf": 0.01, "Mg": 0.01, "Y": 0.01}, "lowest_empty_state_shares": {"O": 0.42, "Si": 0.0, "Hf": 0.58, "Mg": 0.0, "Y": 0.0}, "threshold_shift_V": 0.018, "largest_force_left_eV_per_angstrom": 0.085, "dopants": {"Mg": {"effective_coordination_number": 4.69, "oxygen_bond_angstrom": 2.036, "share_of_its_oxygens_on_Si": 0.59, "share_of_its_oxygens_on_Hf": 0.5}, "Y": {"effective_coordination_number": 6.27, "oxygen_bond_angstrom": 2.298, "share_of_its_oxygens_on_Si": 0.38, "share_of_its_oxygens_on_Hf": 0.62}}, "Si_O_Si_bridges": 43, "oxygens_on_one_Si": 10, "O_O_bonds": 0}, "structure_from_the_learned_potentials": {"cell_angstrom": [10.5, 10.5, 28.0], "elements": "O Si Si Si O O O Si O O O Si Si O Si O Si Si Si O Si O O Si O O O Si Si O O O O O Si O O Si O O Si O O O O Si O O Si O O O O Si O Si O O O Si Si O O Si O O O O O O O O O O O O O O O Hf O O O Hf O O O Hf O O Hf O Hf O O O O Hf O O O Hf O O Hf O O Hf Hf Hf O O O Hf O Hf O O O O O Hf Hf Hf Hf O O O Hf Hf O O Hf O O O Hf Hf Hf O Hf O O O O Mg O O O Y Mg Mg O O Mg Y Mg O O O Mg", "tags": "00111100000110111001000110100110001110100111110011010100111110001101111012212111111212121221211121122221122121122121221212122111122212221121222111111111111111111", "positions_angstrom": [[3.377, 3.662, 5.725], [4.443, 4.417, 6.709], [7.247, 6.655, 8.882], [2.796, 9.982, 14.574], [7.741, 6.63, 12.99], [0.427, 6.08, 11.793], [4.053, 10.207, 8.174], [3.452, 9.07, 7.171], [10.32, 10.194, 5.539], [0.429, 7.787, 6.822], [9.6, 4.135, 7.037], [3.385, 8.64, 11.925], [4.395, 10.37, 9.739], [0.727, 4.237, 5.082], [4.26, 1.817, 11.787], [3.497, 0.903, 10.626], [0.557, 7.504, 11.18], [1.226, 7.245, 8.171], [0.24, 4.218, 8.155], [3.047, 5.074, 12.962], [5.361, 7.169, 6.654], [0.87, 9.965, 7.994], [9.397, 2.346, 5.048], [8.727, 9.014, 10.235], [0.68, 1.33, 9.861], [4.699, 8.564, 6.267], [7.832, 1.677, 11.418], [9.644, 3.925, 5.45], [10.428, 0.563, 8.669], [4.204, 8.974, 10.563], [9.182, 10.293, 9.38], [4.219, 6.012, 6.586], [7.773, 5.666, 7.681], [6.551, 6.678, 5.662], [0.852, 2.839, 10.464], [4.734, 3.068, 10.807], [10.26, 3.707, 9.591], [0.819, 9.331, 6.494], [3.707, 2.135, 13.22], [2.749, 7.837, 8.009], [1.814, 3.294, 5.928], [8.262, 7.886, 9.2], [1.749, 0.695, 14.596], [3.496, 9.744, 13.081], [5.647, 5.217, 12.365], [4.157, 5.69, 12.004], [6.019, 4.172, 6.317], [0.948, 5.666, 8.267], [6.776, 0.512, 11.098], [5.966, 0.376, 9.7], [9.992, 1.498, 7.416], [9.677, 8.458, 11.468], [1.41, 1.772, 5.518], [3.776, 3.972, 9.818], [2.364, 9.515, 6.043], [7.235, 5.285, 6.172], [4.096, 7.281, 12.509], [2.293, 3.436, 10.051], [0.609, 7.759, 9.568], [7.921, 2.615, 12.792], [7.179, 5.491, 11.942], [4.112, 3.984, 8.234], [5.928, 7.349, 8.182], [10.37, 1.303, 5.834], [7.124, 5.926, 10.34], [0.695, 2.956, 12.032], [1.483, 3.366, 7.526], [7.533, 9.548, 11.275], [5.557, 0.775, 12.148], [8.037, 4.142, 12.207], [3.89, 5.497, 10.41], [8.346, 4.826, 5.055], [9.108, 0.272, 16.391], [3.382, 5.367, 21.134], [10.38, 0.116, 21.131], [8.937, 1.412, 19.25], [6.88, 7.894, 20.944], [5.248, 1.534, 19.131], [1.342, 4.063, 18.162], [0.347, 4.577, 16.16], [5.293, 6.957, 19.234], [1.687, 6.852, 19.322], [6.939, 9.567, 14.216], [10.381, 3.893, 22.52], [8.599, 6.669, 19.362], [8.629, 2.599, 22.891], [3.618, 4.323, 15.661], [1.631, 1.229, 21.414], [3.414, 1.958, 17.083], [5.13, 7.851, 22.9], [3.382, 3.891, 22.517], [2.193, 8.538, 15.01], [5.132, 1.228, 21.414], [7.489, 7.451, 16.852], [8.264, 4.045, 19.08], [3.742, 6.667, 16.971], [3.379, 2.64, 20.931], [7.588, 9.492, 16.062], [3.62, 9.516, 18.216], [1.635, 5.039, 22.951], [3.381, 0.113, 21.128], [8.631, 6.485, 21.431], [1.63, 2.599, 22.885], [8.918, 4.689, 15.426], [9.98, 3.203, 18.963], [8.631, 10.296, 22.948], [10.382, 5.369, 21.138], [7.098, 7.941, 18.806], [10.38, 9.148, 22.527], [3.459, 7.664, 18.678], [10.361, 6.397, 17.107], [5.131, 2.598, 22.886], [10.373, 2.644, 20.933], [7.894, 6.352, 15.138], [5.131, 5.038, 22.95], [10.352, 7.524, 18.718], [10.372, 7.896, 20.945], [8.628, 7.852, 22.906], [6.468, 0.842, 16.141], [6.88, 2.642, 20.932], [4.617, 4.2, 18.729], [8.63, 1.232, 21.417], [6.401, 3.264, 18.963], [5.133, 6.48, 21.428], [6.882, 3.891, 22.519], [9.05, 8.112, 14.909], [4.138, 10.44, 15.41], [6.506, 3.556, 17.001], [4.795, 0.376, 17.365], [3.381, 9.147, 22.523], [6.883, 5.367, 21.136], [1.632, 10.294, 22.945], [10.095, 0.151, 18.085], [5.13, 10.294, 22.946], [1.628, 7.852, 22.898], [8.633, 5.04, 22.952], [4.99, 5.001, 16.751], [2.866, 2.872, 18.699], [6.881, 9.146, 22.526], [6.313, 9.485, 17.786], [1.631, 6.482, 21.428], [6.882, 0.114, 21.131], [3.379, 7.892, 20.943], [8.904, 9.167, 18.749], [9.92, 2.763, 17.026], [1.098, 4.728, 13.038], [1.126, 3.422, 14.729], [1.086, 6.024, 14.858], [9.144, 2.104, 13.729], [3.171, 6.49, 14.739], [2.921, 2.527, 15.025], [5.682, 0.691, 14.204], [6.72, 2.448, 13.864], [0.675, 9.008, 17.591], [0.435, 7.83, 15.685], [8.057, 2.416, 15.751], [0.538, 1.883, 13.656], [1.817, 8.367, 11.732], [1.375, 1.492, 19.193], [5.965, 5.919, 15.275], [8.234, 8.576, 13.08]]}, "structure_after_r2SCAN": {"cell_angstrom": [10.5, 10.5, 28.0], "elements": "O Si Si Si O O O Si O O O Si Si O Si O Si Si Si O Si O O Si O O O Si Si O O O O O Si O O Si O O Si O O O O Si O O Si O O O O Si O Si O O O Si Si O O Si O O O O O O O O O O O O O O O Hf O O O Hf O O O Hf O O Hf O Hf O O O O Hf O O O Hf O O Hf O O Hf Hf Hf O O O Hf O Hf O O O O O Hf Hf Hf Hf O O O Hf Hf O O Hf O O O Hf Hf Hf O Hf O O O O Mg O O O Y Mg Mg O O Mg Y Mg O O O Mg", "tags": "00111100000110111001000110100110001110100111110011010100111110001101111012212111111212121221211121122221122121122121221212122111122212221121222111111111111111111", "positions_angstrom": [[3.377, 3.662, 5.725], [4.443, 4.417, 6.709], [7.259, 6.68, 8.849], [2.77, 10.076, 14.463], [7.739, 6.694, 12.907], [0.409, 6.14, 11.745], [4.053, 10.207, 8.174], [3.452, 9.07, 7.171], [10.32, 10.194, 5.539], [0.429, 7.787, 6.822], [9.6, 4.135, 7.037], [3.381, 8.699, 11.859], [4.419, 10.421, 9.709], [0.727, 4.237, 5.082], [4.288, 1.868, 11.726], [3.514, 0.971, 10.563], [0.542, 7.564, 11.139], [1.226, 7.245, 8.171], [0.24, 4.218, 8.155], [3.043, 5.118, 12.882], [5.361, 7.169, 6.654], [0.87, 9.965, 7.994], [9.397, 2.346, 5.048], [8.716, 9.04, 10.185], [0.698, 1.328, 9.854], [4.699, 8.564, 6.267], [7.847, 1.728, 11.297], [9.644, 3.925, 5.45], [10.428, 0.563, 8.669], [4.24, 9.028, 10.528], [9.158, 10.332, 9.357], [4.219, 6.012, 6.586], [7.773, 5.666, 7.681], [6.551, 6.678, 5.662], [0.862, 2.844, 10.439], [4.752, 3.133, 10.776], [10.252, 3.695, 9.58], [0.819, 9.331, 6.494], [3.784, 2.151, 13.187], [2.749, 7.837, 8.009], [1.814, 3.294, 5.928], [8.272, 7.916, 9.143], [1.729, 0.787, 14.502], [3.482, 9.836, 12.98], [5.646, 5.278, 12.303], [4.159, 5.747, 11.943], [6.019, 4.172, 6.317], [0.948, 5.666, 8.267], [6.792, 0.562, 10.999], [5.983, 0.436, 9.608], [9.992, 1.498, 7.416], [9.665, 8.516, 11.429], [1.41, 1.772, 5.518], [3.768, 4.018, 9.803], [2.364, 9.515, 6.043], [7.235, 5.285, 6.172], [4.082, 7.339, 12.452], [2.292, 3.475, 10.045], [0.57, 7.79, 9.531], [7.91, 2.681, 12.66], [7.175, 5.546, 11.882], [4.112, 3.984, 8.234], [5.928, 7.349, 8.182], [10.37, 1.303, 5.834], [7.13, 5.97, 10.297], [0.706, 2.988, 12.0], [1.483, 3.366, 7.526], [7.506, 9.582, 11.199], [5.577, 0.816, 12.045], [8.05, 4.205, 12.096], [3.882, 5.556, 10.353], [8.346, 4.826, 5.055], [9.054, 0.403, 16.13], [3.336, 5.531, 20.931], [10.334, 0.28, 20.928], [8.888, 1.554, 19.05], [6.834, 8.058, 20.741], [5.197, 1.681, 18.96], [1.306, 4.218, 17.983], [0.321, 4.694, 16.023], [5.238, 7.102, 19.056], [1.628, 7.022, 19.116], [6.87, 9.671, 14.085], [10.336, 4.057, 22.316], [8.561, 6.85, 19.169], [8.584, 2.763, 22.688], [3.578, 4.475, 15.556], [1.585, 1.394, 21.21], [3.395, 2.106, 16.909], [5.084, 8.016, 22.696], [3.336, 4.056, 22.313], [2.151, 8.633, 14.862], [5.087, 1.393, 21.21], [7.399, 7.563, 16.695], [8.245, 4.196, 18.854], [3.734, 6.833, 16.799], [3.334, 2.804, 20.727], [7.535, 9.611, 15.914], [3.552, 9.677, 18.077], [1.589, 5.203, 22.747], [3.335, 0.278, 20.925], [8.585, 6.649, 21.228], [1.584, 2.763, 22.681], [8.894, 4.765, 15.298], [9.95, 3.335, 18.774], [8.585, 10.46, 22.744], [10.336, 5.533, 20.935], [7.037, 8.09, 18.628], [10.334, 9.313, 22.323], [3.407, 7.822, 18.5], [10.288, 6.549, 16.924], [5.085, 2.762, 22.682], [10.328, 2.808, 20.729], [7.888, 6.443, 15.037], [5.086, 5.202, 22.746], [10.3, 7.718, 18.507], [10.326, 8.06, 20.742], [8.582, 8.017, 22.703], [6.423, 0.977, 15.999], [6.834, 2.806, 20.728], [4.607, 4.344, 18.565], [8.584, 1.396, 21.213], [6.376, 3.392, 18.761], [5.087, 6.645, 21.224], [6.836, 4.055, 22.316], [8.999, 8.229, 14.785], [4.108, 10.497, 15.307], [6.467, 3.686, 16.812], [4.753, 0.502, 17.216], [3.335, 9.311, 22.32], [6.837, 5.531, 20.933], [1.586, 10.458, 22.741], [10.046, 0.34, 17.814], [5.084, 10.458, 22.742], [1.582, 8.017, 22.695], [8.587, 5.204, 22.748], [4.978, 5.157, 16.6], [2.843, 3.026, 18.513], [6.835, 9.311, 22.322], [6.241, 9.612, 17.62], [1.585, 6.646, 21.224], [6.836, 0.278, 20.928], [3.333, 8.056, 20.739], [8.839, 9.343, 18.47], [9.926, 2.8, 16.862], [1.095, 4.782, 12.946], [1.114, 3.518, 14.633], [1.055, 6.12, 14.726], [9.112, 2.166, 13.612], [3.134, 6.603, 14.618], [2.919, 2.673, 14.905], [5.621, 0.809, 14.088], [6.69, 2.541, 13.704], [0.636, 9.192, 17.379], [0.387, 7.952, 15.5], [8.019, 2.524, 15.594], [0.494, 1.957, 13.621], [1.813, 8.432, 11.653], [1.354, 1.668, 19.012], [5.965, 6.013, 15.108], [8.165, 8.656, 12.986]]}, "run_times": ["melt and quench of 2 cells with the learned potential PET-MAD, 64 runs (161 atoms): 2,203 to 5,291 s each on 4 vCPUs (AMD EPYC, Intel Xeon).", "r²SCAN relaxation, 128 runs (161 atoms): 107 to 1,640 s each on 16 vCPUs (AMD EPYC, Intel Xeon).", "HSE06 single point, 4 runs (161 atoms): 355 to 599 s each on 16 vCPUs (AMD EPYC)."]}